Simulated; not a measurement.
{"formula": "MoO3", "space_group": "Pna2_1", "property": "point defect", "of": {"defect": "interstitial Cu"}, "method": {"name": "HSE06 supercell at one k-point, with the atoms held where r²SCAN left them after a search in PBEsol, and corrected for its size", "program": "VASP 6.6.1, with our DFT code for the band gap and the permittivities, and pydefect 0.10.1 for the correction", "known_error": "Twelve levels of V to Ni in five semiconductors, none an oxide or halide, lay 0.2 eV too near the valence band on average and up to 0.75."}, "notes": ["Charges from +3 to −1 were calculated, in a supercell of 64 atoms whose images lie 10.6 Å apart. There, at one mean-value k-point, away from Γ, VASP relaxed 14 defect structures with PBEsol, and then, with r²SCAN, the best at each charge that the defect held. A relaxation stops, often at its first step in the second functional, once it is predicted to gain under 4 meV more in the first or 8 meV in the second, and that gain is counted. One that runs out of steps may have up to 50 meV left. The size correction (after Kumagai and Oba) uses a static permittivity of 10 to 125 by axis.", "Where Cu has a partly filled d or f shell, its levels are less sure, since its structures and spins come from semilocal functionals, and a hybrid too can misplace such a shell.", "No charge more positive than +3 was calculated, though it may reach one, so a level may be missing. Each charge's spin was chosen at a k-point that splits degenerate levels, and in PBEsol unless another came close there, so a higher one may be the true one. Only its likeliest places were calculated, so a lower one may have been missed. Only the nearest neighbours are listed, so longer bonds may be left out.", "In such a compound of Mo, HSE06's gap may be too wide as well as too narrow, and the levels' depths err with it.", "The remaining notes are on the crystal's structure and ground state.", "The gap in r²SCAN is typically 20 to 30% too narrow, by our tests."], "caution": "Some of these results are doubtful; see the notes after them.", "structure": {"cell": {"a": 5.587, "b": 5.423, "c": 7.163}, "sites": [["Mo", "4a", 0.0834, 0.006, 0], ["O", "4a", 0.0083, 0.9309, 0.2479], ["O", "4a", 0.1987, 0.2867, 0.4594], ["O", "4a", 0.2488, 0.271, 0.0362]], "relaxed_in": "r²SCAN", "starting_structure": "a calculated one from the Materials Project"}, "values": {"host_band_gap_eV": 3.08, "stable_charges": [3, 2, 1, 0], "further_charges_may_be_stable": true, "transition_levels": [{"charges": "+3/+2", "above_valence_band_eV": 1.27, "below_conduction_band_eV": 1.81}, {"charges": "+2/+1", "above_valence_band_eV": 2.24, "below_conduction_band_eV": 0.84}, {"charges": "+1/0", "above_valence_band_eV": null, "below_conduction_band_eV": null}]}, "ground_state": {"method": "r²SCAN", "program": "our DFT code", "energy_above_hull_meV_per_atom": 0, "magnetic_order": "none"}, "notes_on_the_results": {"notes": ["VASP then ran HSE06 on three of the defect's structures and on the perfect cell, with the atoms held. Those are the states that were stable in r²SCAN or might become so, with any other spin that lay lowest in PBEsol but that neither of the two could hold, and the hybrid hasn't tested any other charge. The valence-band top is the perfect cell's highest level, moved by r²SCAN's step from its k-point to the true top, and the gap of 3.1 eV is HSE06's by our DFT code.", "As the Fermi level rises through the gap, the defect's charge goes from +3 to +2, then +1, then 0. (+3/+2) lies 1.27 eV above the valence-band top and 1.81 eV below the conduction-band bottom. (+2/+1) lies 2.24 eV above the valence-band top and 0.84 eV below the conduction-band bottom. (+1/0) isn't settled: at a charge of 0, its electron might trap itself in so polar a crystal, and no distortion that would trap it was calculated. It isn't known whether the defect can turn negative.", "Counting from the valence-band top, the study from r²SCAN's energies, in the same gap, has (+3/+2) at 1.67 eV; (+2/+1) at 1.90 eV; (+1/0) not settled.", "At a charge of +1, it has 3 O at 1.94 to 2.07 Å. At a charge of +2, with one unpaired electron and 62% of the atoms' spin on one Cu, it has 4 O at 1.87 to 2.02 Å. At a charge of +3, it has 4 O at 1.79 to 1.83 Å.", "At a charge of +3, HSE06 leaves a force of 1.0 eV/Å, net of any in the perfect cell, on an atom, so that state might gain up to some tenths of an eV by relaxing.", "The remaining notes are on the crystal's structure and ground state.", "The crystal's relaxation began in space group Pc with 16 atoms in the primitive cell, and ended within 0.03 Å of the higher symmetry of space group Pna2_1."]}, "run_times": {"this_property": ["Our DFT code, r²SCAN single point (16 atoms, 48 k-points): 7 s on 4 vCPUs (AMD EPYC).", "Our DFT code, HSE06 single point with band energies (16 atoms, 54 k-points, bands at 3 k-points): 83 s on 16 vCPUs (AMD EPYC).", "Our DFT code, r²SCAN single point with band energies (16 atoms, 96 k-points, bands at 4 k-points): 16 s on 4 vCPUs (AMD EPYC).", "Our DFT code, r²SCAN DFPT Γ-point phonons, permittivity and Born charges with their ground state (16 atoms, 72 k-points, further k-points of its own for the field's response): 53 s on 16 vCPUs (AMD EPYC).", "Our DFT code, r²SCAN DFPT Γ-point phonons with their ground state (16 atoms, 280 k-points): 2.0 min on 16 vCPUs (AMD EPYC).", "pydefect, finite-size charge corrections, 19 runs: 2 to 4 s each on 4 vCPUs (AMD EPYC), summing to 54 s.", "Its runs, timed or not, include those on the perfect crystal, and the semilocal search for the defect's structures."]}}